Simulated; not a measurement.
{"formula": "ZrPdSn", "space_group": "F-43m", "property": "infrared spectrum", "method": {"name": "r²SCAN, from the harmonic vibrations at Γ and the Born charges", "program": "dft", "known_error": "In our tests of r²SCAN on 200 measured infrared and Raman lines of 41 crystals, half of the frequencies were within 1.6% and nine in ten within 7%, soft ones worst, but no intensity was compared with a measurement."}, "notes": ["By symmetry, the optical modes are 2T2, seen in both Raman and infrared spectra.", "The lines are at their harmonic, transverse frequencies. Stability away from Γ wasn't calculated. Intensities are areas, averaged over directions and for a mole of the formula as it's written. A relative one has the largest as 100. Only the main shares of the kinetic energy are given.", "The values leave out spin–orbit coupling.", "The remaining notes are on the crystal's structure and ground state.", "In an intermetallic compound, boride, carbide or silicide of a transition metal, the gap in r²SCAN can be too wide as well as too narrow."], "caution": "The crystal's structure or ground state is in some doubt; see the notes after the results.", "values": {"infrared_active_lines": 2, "strongest_line_cm-1": 195, "its_intensity_km_per_mol": 572, "total_intensity_km_per_mol": 583, "highest_polar_longitudinal_frequency_cm-1": 215, "lines": [{"frequency_cm-1": 173, "symmetry": "T2", "relative_intensity": 2, "raman_active": true, "kinetic_energy": "Sn 62%, Zr 21%, Pd 17%"}, {"frequency_cm-1": 195, "symmetry": "T2", "relative_intensity": 100, "raman_active": true, "kinetic_energy": "Zr 50%, Pd 50%"}]}, "structure": {"cell": {"a": 6.357}, "sites": [["Zr", "4a", 0, 0, 0], ["Pd", "4c", 0.25, 0.25, 0.25], ["Sn", "4b", 0.5, 0.5, 0.5]], "relaxed_in": "r²SCAN", "starting_structure": "a calculated one from the Materials Project"}, "ground_state": {"method": "r²SCAN", "program": "dft", "energy_above_hull_meV_per_atom": 0, "magnetic_order": "none"}, "notes_on_the_results": {"notes": ["The Born charges, as means over directions and each element's atoms, are 2.72 for Zr, −3.48 for Pd and 0.76 for Sn. A flat surface's strongest phonon polariton, at which the permittivity is −1, lies at 214 cm⁻¹.", "The remaining notes are on the crystal's structure and ground state.", "Learned potentials relaxed some other structures of this formula and put them higher, and DFT didn't calculate them, so one may still be lower."]}, "run_times": {"this_property": ["r²SCAN DFPT Γ-point phonons, permittivity and Born charges with their ground state (3 atoms, 7×7×7 k-mesh, further k-points of its own for the field's response): 12 s on 4 vCPUs (AMD EPYC 9R45)."]}}